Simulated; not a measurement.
{"formula": "AlPO4·2H2O", "space_group": "P2_1/c", "property": "relaxed structure and formation energy", "method": {"name": "r²SCAN", "program": "dft", "known_error": "On oxides and halides in our tests, it missed measured formation enthalpies by 0.07 eV per atom and volumes by 1% on average. Its competing phases and elements may have used any of our builds. Put on one zero, their energies agreed within 0.13 meV per atom in nine of ten, but about one magnetic run in fifty ended in another state."}, "notes": ["The hull is built from a list of measured and predicted phases of these elements, in the same method. Most of those were relaxed by a learned potential and then loosely by DFT, which in a few left the potential's cell as it was.", "The formation energy leaves out zero-point energy, which matters with so much hydrogen.", "A label such as H1 counts that element's sites, in the structure's order.", "The formation energy is relative to fcc Al, H₂ molecules, black P (measured enthalpies usually start from red P or else from white P, which lies higher) and O₂ molecules.", "The gap in r²SCAN is typically 20 to 30% too narrow, by our tests."], "structure": {"cell": {"a": 5.167, "b": 9.56, "c": 9.816, "beta": 121}, "sites": [["Al", "4e", 0.102, 0.1769, 0.1971], ["H", "4e", 0.1158, 0.04, 0.7721], ["H", "4e", 0.2944, 0.1657, 0.5004], ["H", "4e", 0.394, 0.5638, 0.322], ["H", "4e", 0.4364, 0.6698, 0.0292], ["P", "4e", 0.2733, 0.6446, 0.682], ["O", "4e", 0.09, 0.6754, 0.7625], ["O", "4e", 0.1296, 0.7163, 0.5193], ["O", "4e", 0.189, 0.557, 0.3044], ["O", "4e", 0.2837, 0.0155, 0.1674], ["O", "4e", 0.3522, 0.1422, 0.4228], ["O", "4e", 0.4053, 0.2027, 0.7124]], "relaxed_in": "r²SCAN", "before_relaxation": {"source": "a measured one from the Crystallography Open Database", "space_group": "P2_1/c", "cell": {"a": 5.178, "b": 9.514, "c": 9.887, "beta": 121.23}, "sites": [["Al", "4e", 0.0968, 0.1745, 0.1937], ["H", "4e", 0.149, 0.03, 0.788], ["H", "4e", 0.251, 0.166, 0.477], ["H", "4e", 0.368, 0.568, 0.331], ["H", "4e", 0.484, 0.631, 0.023], ["P", "4e", 0.2748, 0.6469, 0.6837], ["O", "4e", 0.1053, 0.679, 0.7704], ["O", "4e", 0.1138, 0.7168, 0.5209], ["O", "4e", 0.2058, 0.5523, 0.322], ["O", "4e", 0.2868, 0.0139, 0.1723], ["O", "4e", 0.3251, 0.1376, 0.421], ["O", "4e", 0.4039, 0.2044, 0.7187]]}}, "values": {"formation_energy_eV_per_atom": -1.968, "energy_above_hull_meV_per_atom": 0, "cohesive_energy_eV_per_atom": 4.75, "band_gap_eV": 6.39, "gap_is_direct": true, "least_direct_gap_eV": 6.39, "density_g_per_cm3": 2.52, "volume_Å3_per_atom": 8.66, "magnetic_order": "none", "dimensions_of_bonding": 3, "is_polar": false, "nearest_neighbours_Å": {"H–O": 0.98, "P–O": 1.53, "Al–O": 1.86}, "neighbours": {"Al": "6 O at 1.86 to 1.93 Å [AlO₆ octahedron, angles 87 to 94°]", "H1 and H3": "1 O at 0.98 to 0.99 Å, facing 1 O at 1.60 to 1.68 Å (O–H···O 158 to 159°)", "H2 and H4": "1 O at 0.98 Å, facing 1 O at 1.88 to 1.89 Å (O–H···O 150 to 152°)", "P": "4 O (1 at 1.53 and 3 at 1.54 Å)", "O1, O2, O4 and O6": "1 P at 1.53 to 1.54 Å and 1 Al at 1.86 to 1.91 Å (P–O–Al 138 to 147°)", "O3 and O5": "2 H at 0.98 to 0.99 Å (106 to 109° apart) and 1 Al at 1.89 to 1.93 Å"}, "lowest_mixture_of_other_formulas": [{"formula": "Al(HPO4)(H2PO4)·4H2O", "space_group": "P2_1", "share_of_atoms": 0.619, "formation_energy_eV_per_atom": -1.654, "structure_is_by_analogy": true}, {"formula": "Al2(PO4)(OH)3", "space_group": "C2/m", "share_of_atoms": 0.232, "formation_energy_eV_per_atom": -2.349, "structure_is_from": "the Materials Project"}, {"formula": "Al4(PO4)3(OH)3", "space_group": "C2/c", "share_of_atoms": 0.149, "formation_energy_eV_per_atom": -2.596, "structure_is_from": "the Materials Project"}], "energy_above_that_mixture_meV_per_atom": -12}, "measured": ["Measured at an unlisted temperature: a = 5.178 Å, b = 9.514 Å, c = 9.887 Å and β = 121.23° (Kniep and Mootz, Acta Crystallographica B, 1973; COD 9007577). The relaxed volume is 0.2% smaller. In the measured cell, the relaxed fractional coordinates put every atom but H within 0.16 Å of its measured place, and every H within 0.47 Å. A measured place of H is often rough, above all where it was found with X-rays, which hardly see H and put it too near the atom that it is bonded to.", "Measured: density 2.54 g/cm³ (metavariscite).", "Measured on AlPO4(H2O)2 (variscite, Pbca): formation enthalpy -562.4 kcal/mol, or -2.032 eV/atom.", "Measured on AlPO4(H2O)2 (orthorhombic, Pbca): formation enthalpy -2353 kJ/mol (298.15 K).", "Measured: volume 8.68 Å³/atom (diffraction)."], "notes_on_the_results": {"notes": ["DFT reaches this structure both by itself and after a learned potential has taken the relaxation's first steps. No distortion of lower symmetry was looked for, except any that an order of spins or orbitals brings, so the crystal may be unstable against one.", "Through its 6 O, Al shares corners with 4 P. Through its 4 O, P shares corners with 4 Al.", "Another structure of this formula, in space group Pbca, lies 2 meV per atom below the crystal, which counts as a tie, and its volume is about 3% smaller.", "The relaxed crystal is itself among the listed phases, one from the Materials Project, and the Materials Project or the COD lists a sample in its space group.", "No moments survive from a start with parallel spins.", "The band gap is direct, at Γ."]}, "run_times": {"relaxation_and_ground_state": ["The learned potential PET-MAD, first guess at the structure, which DFT may not use (48 atoms): 17 s on 4 vCPUs (AMD EPYC).", "r²SCAN single point, 3 runs (48 atoms): from 12 s to 17 s (both of those: 24 k-points, spin-polarised) on 16 vCPUs (AMD EPYC), summing to 43 s.", "r²SCAN relaxation, 2 runs (48 atoms): 18 s (24 k-points, 11 steps) and 18 s (16 k-points, 10 steps) on 16 vCPUs (AMD EPYC).", "r²SCAN single point with band energies, 2 runs (48 atoms, 24 k-points): 7 s (bands at 5 k-points) and 19 s (bands at 76 k-points) on 16 vCPUs (AMD EPYC).", "Together these used 29 vCPU-minutes."]}}